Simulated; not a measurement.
{"formula": "Ga7AlP8", "space_group": "F-43m", "property": "doping limits", "method": {"name": "r²SCAN supercells of the charged native defects, at one k-point, corrected for their size, and set against HSE06's band edges", "program": "VASP 6.6.1, with our DFT code for the band edges and the permittivity, and pydefect 0.10.1 for the correction", "known_error": "Where two crystals' limits differed by 0.75 eV or more, the one with the lower value had reached the higher measured carrier density in 26 of 26 p-type pairs, mostly against three oxides, and 36 of 47 n-type ones, and in wide gaps the limits can be too hopeful by 0.7 eV or more."}, "notes": ["The limits are from vacancies of Ga, Al and P; interstitial Ga, Al and P; the antisites P on Ga, P on Al, Ga on P, Ga on Al and Al on P. Net charges are in brackets, with any spin. With its electrons paired, each is taken at its usual charges, or, if it has none, at growing charges of both signs, up to one that is too great for it, and beyond 4 only as far as its ions' full charges lead. Unpaired electrons are tried where one of those states has a level for them. A listed state needn't be the defect's stable one anywhere in the gap, and at a high charge may include carriers that the host traps beside it. The supercell has 64 atoms, and its images lie 10.9 Å apart. There, at one mean-value k-point, away from Γ, VASP relaxed 58 defect structures with PBEsol, and then, with r²SCAN, each defect's best at each charge that it held. A relaxation stops, often at its first step in the second functional, once it is predicted to gain under 4 meV more in the first or 8 meV in the second, and that gain is counted. One that runs out of steps may have up to 50 meV left. The size correction (after Kumagai and Oba) uses a static permittivity of 11.2.", "A limit is the Fermi level at which the first of these native defects costs nothing, and says nothing of whether a dopant dissolves or is shallow.", "The remaining notes are on the crystal's structure and ground state.", "The gap in r²SCAN is typically 20 to 30% too narrow, by our tests."], "structure": {"cell": {"a": 10.912}, "sites": [["Ga", "4a", 0, 0, 0], ["Ga", "24g", 0.0001, 0.25, 0.25], ["Al", "4b", 0.5, 0.5, 0.5], ["P", "16e", 0.375, 0.375, 0.375], ["P", "16e", 0.875, 0.875, 0.875]], "relaxed_in": "r²SCAN", "starting_structure": "an ordered model of a disordered alloy, made by putting other elements into a structure from the Materials Project or the Crystallography Open Database and relaxing it with the learned potential PET-OMat"}, "values": {"host_band_gap_eV": 2.27, "p_type_limit_above_valence_band_eV": -0.43, "n_type_limit_below_conduction_band_eV": -0.16, "growth_for_these_limits": "the best for each doping"}, "ground_state": {"method": "r²SCAN", "program": "our DFT code", "energy_above_hull_meV_per_atom": 2, "magnetic_order": "none"}, "notes_on_the_results": {"notes": ["Aligned by the mean electrostatic potential, HSE06's valence-band top lies 0.26 eV below r²SCAN's, and its conduction-band bottom 0.14 eV above r²SCAN's, whose gap is 1.87 eV with the supercell's settings. The chemical potentials are bounded by the crystal's competing phases, calculated in our DFT code with r²SCAN at 0 K. Any lower form of its own formula is ignored. These energies put the crystal 2 meV per atom above its competing phases of other formulas, which is within the functional's error, so it is taken as level with them, which narrows the chemical potentials' range or fixes them.", "p-type limit: −0.43 eV, counted from the valence-band top into the gap, and so inside the band. Only with the Fermi level there would P on Al (2+) and interstitial Al (3+) cost nothing. This is with chemical potentials, counted from the elements at 0 K, of −0.45 eV for Ga, −0.89 eV for Al and −0.60 eV for P, in equilibrium with solid AlP from the Materials Project and solid GaP from the Materials Project.", "In that growth, with the Fermi level at the valence-band top, the formation energies, in the order in which the donors would pin it, are 0.86 eV for P on Al (2+), 1.29 eV for interstitial Al (3+), 0.90 eV for P on Ga (2+), 1.67 eV for the P vacancy (3+), 1.87 eV for interstitial Ga (3+), 1.93 eV for the P vacancy (2+, spin 1/2), 2.08 eV for interstitial Al (2+, spin 1/2), 2.12 eV for interstitial Ga (2+, spin 1/2), 3.44 eV for interstitial P (3+), 3.46 eV for interstitial P (2+, spin 1/2), 1.85 eV for P on Ga (+, spin 1/2), 1.87 eV for P on Al (+, spin 1/2), 2.07 eV for the P vacancy (+), 2.74 eV for interstitial Ga (+) and 3.21 eV for interstitial P (+). Where a defect costs more at a greater charge, by these energies it never takes that charge with the Fermi level in the gap. P on Al (2+) has 4 P at 2.25 Å, where Al had 4 P at 2.36 Å.", "n-type limit: −0.16 eV, counted from the conduction-band bottom into the gap, and so inside the band. Only with the Fermi level there would the Al vacancy (3−), Ga on P (2−) and the Ga vacancy (3−) cost nothing. By HSE06's edges that is too near the edge to tell whether n-type doping is hindered. This is with chemical potentials, counted from the elements at 0 K, of −0.33 eV for Ga, −0.77 eV for Al and −0.72 eV for P, in equilibrium with solid AlP from the Materials Project and solid GaP from the Materials Project.", "In that growth, with the Fermi level at the conduction-band bottom, the formation energies, in the order in which the acceptors would pin it, are 0.49 eV for the Al vacancy (3−), 0.33 eV for Ga on P (2−), 0.51 eV for the Ga vacancy (3−), 1.13 eV for the P vacancy (3−), 2.04 eV for the P vacancy (4−, spin 1/2), 1.38 eV for Al on P (2−), 1.43 eV for the Ga vacancy (2−, spin 1/2), 1.46 eV for the Al vacancy (2−, spin 1/2), 1.84 eV for the P vacancy (2−, spin 1/2), 1.20 eV for Ga on P (−, spin 1/2), 5.50 eV for interstitial P (3−), 2.21 eV for Al on P (−, spin 1/2), 2.29 eV for the P vacancy (−) and 3.30 eV for interstitial P (−). Where a defect costs more at a greater charge, by these energies it never takes that charge with the Fermi level in the gap. Around the Al vacancy (3−), its 4 nearest P (at first 2.36 Å away) move about 0.2 Å inwards.", "Interstitial P (2−), Ga on Al (2−) and Ga on Al (−) are left out, since each doesn't hold that charge here, and gives electrons to the conduction band or to distant atoms. Whether a defect holds a charge was tested only in PBEsol or r²SCAN, so a state that is left out might be held with the Fermi level between r²SCAN's band edge and HSE06's. The n-type limit lies beyond r²SCAN's own band edge, so such a state could pin the Fermi level sooner. A hole or an electron in a wide orbital that is made of a band's own states is taken to move with that band's edge from r²SCAN to HSE06. The formation energies above include that change, which is 0.14 eV for the P vacancy (4−, spin 1/2)."]}, "run_times": {"this_property": ["Our DFT code, r²SCAN single point (16 atoms, 3×3×3 k-mesh): 6 s on 4 vCPUs (AMD EPYC).", "Our DFT code, HSE06 single point with band energies (16 atoms, 3×3×3 k-mesh, bands at 2 k-points): 29 s on 16 vCPUs (AMD EPYC).", "Our DFT code, r²SCAN single point with band energies (16 atoms, 4×4×4 k-mesh, bands at 4 k-points): 12 s on 4 vCPUs (AMD EPYC).", "Our DFT code, r²SCAN DFPT Γ-point phonons, permittivity and Born charges with their ground state (16 atoms, 4×4×4 k-mesh, 4×4×4 k-mesh for the density and further k-points of its own for the field's response): 49 s on 16 vCPUs (AMD EPYC).", "pydefect, finite-size charge corrections, 87 runs: 2 to 3 s each on 4 vCPUs, summing to 3.0 min.", "Its runs, timed or not, include those on the perfect crystal, and any on an element, but not those behind its hull of competing phases."]}}